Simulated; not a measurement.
{"material": "amorphous SiO₂/largely crystalline HfO₂ with an oxide layer of 75% Tb and 25% Ca", "family": "dipole layers between amorphous silica and largely crystalline hafnia", "design": {"dopant": "Tb", "codopant": "Ca", "share": 25}, "added_cations_1e14_per_cm2": {"Ca": 1.81, "Tb": 5.44}, "method": "Learned potentials made this structure. NEP89 quenched the two films, and PET-MAD relaxed them, and then, with every mass set to 25 u, melted the middle of the stack at 5000 K, held it at 3200 K for 4.5 ps, cooled it to 1400 K in 9 ps and then to 100 K, and relaxed it. r²SCAN in our DFT code at 500 eV (PAW, Γ point, dipole correction) then relaxed it for up to 12 steps, towards 0.12 eV/Å. Atoms tagged 0 stayed where the potentials put them, and those tagged 2 moved as one body. The undoped stacks' and crystalline oxides' values were calculated beforehand in our DFT code, with the same PAW files. A threshold shift is the vacuum step of a blank, which is the same stack with a layer of HfO₂, less this stack's. The learned potential is poor for open 4f shells, so it melted Y in place of Tb, and only the DFT relaxation tells the two apart. There Tb is trivalent, with its 4f electrons held in the core, so their levels are left out of the gap.", "check_against_measurements": "This method missed its check: for six elements, differences between mean shifts were 0.32 V off, where 0.25 was allowed and predicting no change gives 0.44. That supports a large change's direction, and not its size. The other quantities are unchecked. No measured shift was compared for Ca. No measured shift was compared for Tb.", "limits": "There is no silicon channel, gate metal or fixed charge, and the layer was put at the interface by hand. The potentials have no explicit long-range electrostatics. PET-MAD's energies favour large dipoles more than r²SCAN's do, so it probably exaggerates differences between layers. The slab's free faces can set its gap. The melt's height is fixed by an assumed volume for each oxide, which the added thickness mostly repeats.", "note": "This is one small glass. Its step scatters from glass to glass by 0.6 to 1.2 V, depending on the layer, so only the mean of many is a prediction. A state's shares are as our DFT code divides it among the atoms, and another division would give other shares.", "caution": "Some of these results are doubtful; see the notes after them.", "zero_of_the_shifts": "The blank only adds HfO₂ to HfO₂, which should shift nothing, yet its vacuum step lies 0.26 ± 0.05 V from that of the stack with no layer, for an unknown cause. So the zero of these shifts is unsure by about that much, and those from the blank were mostly more negative than the measured ones.", "threshold_shift_of_all_cells_V": {"mean": -0.544, "standard_error": 0.074, "cells": 127, "mean_from_the_stack_with_no_layer": -0.282}, "r2SCAN": {"vacuum_step_hafnia_less_silica_eV": -0.279, "slab_gap_eV": 4.284, "highest_filled_state_shares": {"Si": 0.0, "O": 0.95, "Hf": 0.04, "Tb": 0.0, "Ca": 0.0}, "lowest_empty_state_shares": {"Si": 0.08, "O": 0.51, "Hf": 0.34, "Tb": 0.07, "Ca": 0.01}, "threshold_shift_V": -1.14, "largest_force_left_eV_per_angstrom": 0.119, "dopants": {"Ca": {"effective_coordination_number": 5.55, "oxygen_bond_angstrom": 2.367, "share_of_its_oxygens_on_Si": 0.42, "share_of_its_oxygens_on_Hf": 0.5}, "Tb": {"effective_coordination_number": 5.26, "oxygen_bond_angstrom": 2.296, "share_of_its_oxygens_on_Si": 0.56, "share_of_its_oxygens_on_Hf": 0.48}}, "Si_O_Si_bridges": 39, "oxygens_on_one_Si": 18, "O_O_bonds": 0}, "structure_from_the_learned_potentials": {"cell_angstrom": [10.5, 10.5, 29.0], "elements": "Si O O Si Si Si Si O O Si Si O Si O O O O O O Si O O Si O O O O Si O Si O Si O O O O O O Si O O O Si O Si O Si Si O Si O Si Si O O Si O O O O O O O Si O Si O O O O O O O O O Hf Hf Hf O O O Hf O Hf O Hf O Hf Hf Hf O O O Hf O O Hf Hf O O Hf Hf O O O Hf O O Hf O O Hf O O O O O Hf Hf O O Hf O O Hf O O Hf Hf O O O O O O O O O O O Hf O O O O O Tb O Tb Ca O O O O Tb O Tb O Tb O O Tb Ca", "tags": "0001100000110101011101100110010111110111010011111000110111100100101010101212122222122221221121121121212111221112112121221122122221112112112111221111111111111111111", "positions_angstrom": [[0.76, 0.581, 5.88], [4.452, 4.374, 8.046], [8.65, 3.185, 6.769], [3.286, 3.99, 12.087], [10.315, 5.928, 13.553], [4.683, 7.5, 6.579], [5.706, 1.906, 5.972], [0.191, 9.733, 6.587], [2.17, 0.05, 5.228], [8.631, 1.666, 6.18], [5.948, 8.628, 10.052], [4.512, 7.962, 10.368], [9.533, 9.768, 7.729], [4.694, 5.998, 15.346], [4.379, 6.017, 5.967], [0.898, 6.487, 12.464], [1.183, 1.844, 6.805], [5.876, 1.093, 13.495], [5.802, 3.414, 14.714], [8.964, 3.182, 13.358], [5.341, 3.475, 5.708], [5.624, 10.029, 9.226], [7.544, 5.506, 13.581], [3.704, 10.429, 7.482], [3.813, 7.754, 7.935], [4.884, 9.534, 15.075], [0.251, 6.559, 14.952], [9.352, 4.511, 7.373], [2.787, 3.875, 6.069], [3.445, 9.086, 14.432], [4.206, 8.718, 5.589], [5.533, 6.279, 16.734], [10.197, 9.841, 9.213], [6.67, 7.403, 16.443], [2.38, 8.539, 15.586], [3.932, 7.792, 13.523], [7.197, 1.58, 5.43], [6.644, 9.016, 11.434], [3.654, 3.41, 9.133], [6.191, 6.339, 13.239], [8.646, 0.603, 7.422], [3.851, 4.108, 10.565], [1.56, 3.396, 7.017], [2.054, 3.38, 8.562], [3.207, 7.99, 9.424], [9.756, 2.352, 12.251], [0.85, 7.138, 10.944], [4.918, 2.205, 14.121], [2.374, 9.396, 9.484], [7.62, 7.162, 7.728], [9.89, 1.242, 5.187], [4.726, 0.668, 8.513], [4.622, 6.34, 13.778], [4.006, 1.623, 15.36], [8.622, 8.436, 7.725], [1.021, 9.987, 10.197], [6.961, 7.494, 9.291], [3.994, 1.827, 9.402], [1.716, 3.641, 11.955], [9.582, 4.357, 8.969], [0.354, 4.46, 6.738], [10.036, 6.752, 10.214], [4.675, 0.869, 5.253], [4.265, 4.461, 6.422], [1.092, 0.996, 10.68], [3.661, 10.243, 5.857], [8.815, 6.434, 13.035], [8.454, 5.859, 7.144], [2.211, 6.88, 10.081], [5.608, 1.663, 7.59], [3.796, 2.696, 12.981], [6.298, 7.531, 6.841], [10.384, 8.617, 20.128], [6.517, 1.586, 23.811], [4.636, 8.59, 20.173], [5.079, 1.585, 22.285], [7.232, 3.498, 16.097], [10.334, 5.08, 22.281], [6.191, 10.334, 21.998], [8.962, 5.079, 23.749], [3.665, 6.84, 21.806], [10.329, 1.584, 22.282], [7.559, 10.394, 15.815], [5.077, 8.586, 22.291], [3.663, 10.338, 21.803], [7.664, 10.333, 23.383], [8.924, 3.324, 21.798], [9.832, 6.71, 19.378], [7.667, 6.832, 23.383], [7.668, 3.329, 23.381], [2.156, 1.217, 19.75], [9.034, 10.415, 18.311], [3.706, 8.59, 23.763], [7.866, 8.744, 17.351], [5.166, 5.092, 20.098], [8.917, 6.834, 21.798], [0.412, 10.494, 19.414], [3.734, 10.381, 19.612], [1.265, 8.585, 23.81], [0.906, 3.398, 18.276], [2.414, 6.834, 23.388], [5.561, 3.34, 18.999], [6.2, 3.333, 21.99], [10.096, 1.687, 20.153], [3.86, 0.317, 17.663], [9.314, 3.402, 19.152], [0.951, 3.332, 21.99], [6.523, 5.081, 23.811], [9.428, 0.764, 16.294], [0.648, 6.848, 17.825], [8.186, 7.576, 18.86], [2.416, 3.332, 23.384], [2.488, 10.113, 13.619], [6.093, 4.816, 17.334], [0.944, 6.834, 21.997], [0.84, 0.339, 17.38], [0.942, 10.335, 21.997], [3.976, 6.662, 19.68], [2.412, 10.336, 23.387], [8.958, 8.584, 23.753], [7.84, 5.188, 15.138], [1.232, 8.622, 17.158], [3.707, 1.585, 23.759], [3.672, 3.331, 21.802], [2.081, 3.568, 19.883], [6.192, 6.835, 22.0], [1.271, 5.082, 23.81], [10.328, 8.585, 22.283], [5.083, 5.082, 22.286], [9.873, 8.971, 16.271], [8.862, 9.241, 13.181], [9.157, 5.099, 18.027], [8.914, 10.335, 21.796], [2.402, 5.482, 19.813], [3.57, 3.252, 18.568], [6.518, 8.584, 23.813], [1.432, 3.073, 15.488], [5.134, 1.471, 20.079], [1.265, 1.588, 23.812], [8.487, 2.413, 14.699], [5.502, 0.356, 16.569], [10.313, 4.892, 20.24], [3.711, 5.083, 23.755], [8.957, 1.579, 23.756], [0.125, 0.6, 14.7], [6.076, 2.196, 17.243], [6.817, 9.716, 13.589], [6.345, 9.843, 18.104], [1.54, 1.887, 13.634], [8.683, 8.14, 11.2], [2.131, 9.152, 18.912], [4.426, 6.815, 17.782], [7.75, 4.108, 12.745], [3.751, 5.286, 12.915], [2.444, 1.99, 17.076], [7.448, 2.87, 19.465], [0.214, 3.057, 10.387], [9.018, 2.632, 17.132], [0.26, 9.04, 14.023], [0.736, 8.806, 11.369], [10.142, 4.325, 13.833], [0.176, 4.769, 16.452], [7.418, 0.498, 19.868]]}, "structure_after_r2SCAN": {"cell_angstrom": [10.5, 10.5, 29.0], "elements": "Si O O Si Si Si Si O O Si Si O Si O O O O O O Si O O Si O O O O Si O Si O Si O O O O O O Si O O O Si O Si O Si Si O Si O Si Si O O Si O O O O O O O Si O Si O O O O O O O O O Hf Hf Hf O O O Hf O Hf O Hf O Hf Hf Hf O O O Hf O O Hf Hf O O Hf Hf O O O Hf O O Hf O O Hf O O O O O Hf Hf O O Hf O O Hf O O Hf Hf O O O O O O O O O O O Hf O O O O O Tb O Tb Ca O O O O Tb O Tb O Tb O O Tb Ca", "tags": "0001100000110101011101100110010111110111010011111000110111100100101010101212122222122221221121121121212111221112112121221122122221112112112111221111111111111111111", "positions_angstrom": [[0.76, 0.581, 5.88], [4.452, 4.374, 8.046], [8.65, 3.185, 6.769], [3.188, 4.114, 11.959], [10.134, 6.0, 13.226], [4.683, 7.5, 6.579], [5.706, 1.906, 5.972], [0.191, 9.733, 6.587], [2.17, 0.05, 5.228], [8.631, 1.666, 6.18], [5.87, 8.586, 10.014], [4.442, 7.915, 10.356], [9.533, 9.768, 7.729], [4.55, 6.152, 15.128], [4.379, 6.017, 5.967], [0.659, 6.245, 12.003], [1.183, 1.844, 6.805], [5.821, 1.237, 13.328], [5.739, 3.585, 14.518], [8.832, 3.263, 13.195], [5.341, 3.475, 5.708], [5.587, 9.994, 9.192], [7.382, 5.58, 13.316], [3.704, 10.429, 7.482], [3.813, 7.754, 7.935], [4.754, 9.699, 14.887], [0.145, 6.773, 14.523], [9.352, 4.511, 7.373], [2.787, 3.875, 6.069], [3.347, 9.23, 14.222], [4.206, 8.718, 5.589], [5.4, 6.505, 16.486], [10.204, 9.938, 9.198], [6.526, 7.623, 16.134], [2.256, 8.699, 15.353], [3.85, 7.952, 13.304], [7.197, 1.58, 5.43], [6.562, 9.014, 11.371], [3.652, 3.419, 9.117], [6.011, 6.372, 12.961], [8.646, 0.603, 7.422], [3.843, 4.216, 10.485], [1.56, 3.396, 7.017], [2.054, 3.38, 8.562], [3.158, 7.978, 9.387], [9.65, 2.408, 12.128], [0.692, 7.112, 10.63], [4.87, 2.37, 13.928], [2.365, 9.407, 9.482], [7.62, 7.162, 7.728], [9.89, 1.242, 5.187], [4.726, 0.668, 8.513], [4.478, 6.475, 13.56], [3.901, 1.795, 15.123], [8.622, 8.436, 7.725], [1.017, 9.973, 10.213], [6.909, 7.484, 9.262], [3.995, 1.838, 9.399], [1.652, 3.671, 11.784], [9.582, 4.357, 8.969], [0.354, 4.46, 6.738], [9.904, 7.002, 9.779], [4.675, 0.869, 5.253], [4.265, 4.461, 6.422], [1.093, 0.943, 10.794], [3.661, 10.243, 5.857], [8.635, 6.504, 12.712], [8.454, 5.859, 7.144], [2.106, 6.85, 9.867], [5.608, 1.663, 7.59], [3.766, 2.838, 12.791], [6.298, 7.531, 6.841], [10.211, 8.825, 19.817], [6.298, 1.836, 23.514], [4.464, 8.832, 19.89], [4.86, 1.835, 21.988], [7.144, 3.718, 15.943], [10.116, 5.33, 21.984], [5.972, 10.584, 21.701], [8.743, 5.329, 23.452], [3.446, 7.09, 21.509], [10.11, 1.834, 21.985], [7.431, 10.563, 15.586], [4.858, 8.836, 21.994], [3.444, 10.588, 21.506], [7.445, 10.583, 23.086], [8.704, 3.574, 21.501], [9.698, 6.923, 19.048], [7.448, 7.082, 23.086], [7.449, 3.579, 23.084], [1.984, 1.458, 19.434], [8.882, 10.605, 18.054], [3.487, 8.84, 23.466], [7.727, 8.949, 17.09], [4.957, 5.364, 19.814], [8.698, 7.084, 21.502], [0.223, 10.712, 19.15], [3.563, 10.611, 19.342], [1.046, 8.835, 23.513], [0.76, 3.631, 18.004], [2.195, 7.084, 23.091], [5.399, 3.612, 18.753], [5.981, 3.583, 21.693], [9.911, 1.92, 19.86], [3.706, 0.487, 17.39], [9.158, 3.625, 18.867], [0.732, 3.582, 21.693], [6.304, 5.331, 23.514], [9.293, 0.949, 16.023], [0.523, 7.045, 17.502], [8.032, 7.73, 18.552], [2.197, 3.582, 23.087], [2.415, 10.242, 13.373], [5.966, 5.06, 17.115], [0.724, 7.084, 21.7], [0.685, 0.518, 17.131], [0.722, 10.585, 21.7], [3.758, 6.928, 19.393], [2.193, 10.586, 23.09], [8.739, 8.834, 23.456], [7.711, 5.36, 14.881], [1.109, 8.843, 16.918], [3.488, 1.835, 23.462], [3.454, 3.581, 21.505], [1.935, 3.8, 19.613], [5.973, 7.085, 21.702], [1.052, 5.332, 23.513], [10.109, 8.835, 21.986], [4.864, 5.332, 21.989], [9.732, 9.136, 16.034], [8.771, 9.371, 12.975], [9.012, 5.279, 17.665], [8.695, 10.585, 21.499], [2.2, 5.721, 19.529], [3.422, 3.489, 18.305], [6.299, 8.834, 23.516], [1.316, 3.231, 15.218], [4.953, 1.715, 19.796], [1.046, 1.838, 23.515], [8.357, 2.515, 14.539], [5.362, 0.571, 16.34], [10.094, 5.134, 19.941], [3.492, 5.333, 23.458], [8.738, 1.829, 23.459], [0.034, 0.723, 14.482], [5.923, 2.415, 17.011], [6.713, 9.814, 13.459], [6.211, 10.045, 17.862], [1.521, 1.925, 13.42], [8.618, 8.284, 11.028], [1.984, 9.35, 18.681], [4.281, 7.058, 17.512], [7.62, 4.157, 12.532], [3.509, 5.45, 12.777], [2.29, 2.187, 16.859], [7.283, 3.122, 19.168], [0.171, 2.992, 10.314], [8.886, 2.795, 16.912], [0.173, 9.147, 13.811], [0.678, 8.724, 11.285], [9.958, 4.441, 13.669], [0.09, 4.969, 16.139], [7.238, 0.75, 19.579]]}, "notes_on_the_results": {"known_limit": "Where our DFT code holds a lanthanide's 4f shell in the core, it uses pslibrary's PAW files with an added f projector. That projector was set by agreement with VASP, so a repeat in VASP isn't wholly independent. "}, "run_times": ["melt and quench of 2 cells with the learned potential PET-MAD, 64 runs (163 atoms): 2,043 to 5,479 s each on 4 vCPUs (AMD EPYC, Intel Xeon).", "r²SCAN relaxation in our DFT code, 127 runs (163 atoms): 131 to 1,026 s each on 16 vCPUs (AMD EPYC, Intel Xeon).", "HSE06 single point in our DFT code, 4 runs (163 atoms): 568 to 912 s each on 16 vCPUs (AMD EPYC, Intel Xeon)."]}